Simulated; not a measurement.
{"formula": "CaMg(CO3)2", "space_group": "R-3", "property": "point defect", "of": {"defect": "interstitial Mg"}, "method": {"name": "r²SCAN supercell at one k-point, searched from several starting structures in PBEsol, corrected for its size, and set against HSE06's band edges", "program": "VASP 6.6.1, with our DFT code for the band edges and the permittivity, and pydefect 0.10.1 for the correction", "known_error": "This sort of defect wasn't checked systematically, but donors' levels deeper than 0.1 eV were 0.4 eV from measured ones on average, and anion vacancies' 0.6 eV; formation energies were 0.5 eV off for Schottky and Frenkel pairs, nearly all in halides, and a like calculation of neutral oxygen vacancies was 0.8 eV off."}, "notes": ["Charges from +2 to −2 were calculated, in a supercell of 80 atoms whose images lie 9.6 Å apart. There, at one mean-value k-point, away from Γ, VASP relaxed eleven defect structures with PBEsol, and then, with r²SCAN, the best at each charge that the defect held. A relaxation stops, often at its first step in the second functional, once it is predicted to gain under 4 meV more in the first or 8 meV in the second, and that gain is counted. One that runs out of steps may have up to 50 meV left. The size correction (after Kumagai and Oba) uses a static permittivity of 6.4 to 8.0 by axis.", "Only its likeliest places were calculated, so a lower one may have been missed. Only the nearest neighbours are listed, so longer bonds may be left out. HSE06 often makes so wide a gap too narrow, by a few tenths of an eV or, in the widest, by over 2 eV, so levels may lie further from one edge or both than is given, and one just inside the true gap may be missed. The edges' error also passes into the formation energies of charged states, and of those with a shallow or localised carrier.", "The remaining notes are on the crystal's structure and ground state.", "The gap in r²SCAN is typically 20 to 30% too narrow, by our tests."], "caution": "Some of these results are doubtful; see the notes after them.", "values": {"host_band_gap_eV": 7.21, "stable_charges": [2, 1, 0], "further_charges_may_be_stable": true, "transition_levels": [{"charges": "+2/+1", "above_valence_band_eV": 3.55, "below_conduction_band_eV": 3.67}, {"charges": "+1/0", "above_valence_band_eV": 4.66, "below_conduction_band_eV": 2.55}], "formation_energy_with_fermi_level_at_valence_band_top_eV": {"+2": -2.38, "+1": 1.16, "0": 5.82}, "formation_energy_with_fermi_level_in_mid_gap_eV": 4.77, "growth_for_these_energies": {"favours_the_defect": "most", "chemical_potentials_from_elements_at_0_K_eV": {"Mg": -3.36}, "in_equilibrium_with": ["elemental C", "solid CaCO₃ from the Materials Project", "solid MgO from the Materials Project"]}, "opposite_growth": {"chemical_potentials_from_elements_at_0_K_eV": {"Mg": -5.92}, "in_equilibrium_with": ["O₂ gas at 1000 K and 1 bar", "solid CaCO₃ from the Materials Project", "solid CO₂ from the Materials Project"], "adds_to_formation_energy_eV": 2.56}, "unpaired_electrons": {"+2": 0, "+1": 1, "0": 0}, "capture_of_a_carrier": {"charge_before": 2, "captures": "electron", "zero_phonon_line_eV": 3.66, "relaxation_energy_eV": 2.18, "mean_phonon_energy_meV": 71, "huang_rhys_factor": 30.6, "classical_barrier_to_nonradiative_capture_eV": 0.25, "emission_peak_if_radiative_eV": 1.49, "emission_width_at_300_K_eV": 0.99}}, "structure": {"cell": {"a": 4.81, "c": 15.937}, "sites": [["Ca", "3a", 0, 0, 0], ["Mg", "3b", 0, 0, 0.5], ["C", "6c", 0, 0, 0.2427], ["O", "18f", 0.0342, 0.2826, 0.2437]], "relaxed_in": "r²SCAN", "starting_structure": "a measured one from the Crystallography Open Database"}, "ground_state": {"method": "r²SCAN", "program": "our DFT code", "energy_above_hull_meV_per_atom": 0, "magnetic_order": "none"}, "notes_on_the_results": {"notes": ["Aligned by the mean electrostatic potential, HSE06's valence-band top lies 0.92 eV below r²SCAN's, and its conduction-band bottom 0.47 eV above r²SCAN's, whose gap is 5.83 eV with the supercell's settings. Unless it is said below, a deep level stays put while those edges move, so its depth changes by that edge's shift.", "At a charge of +2, it has 5 O at 1.90 to 2.30 Å and 1 C at 2.05 Å. At a charge of +1, with one unpaired electron and 63% of the atoms' spin on one C, it has 6 O at 1.99 to 2.09 Å and 1 C at 2.07 Å. At a charge of 0, it has 6 O at 1.97 to 2.04 Å and 1 C at 2.13 Å. At a charge of −1, with one unpaired electron and 54% of the atoms' spin on one C, it has 6 O at 1.98 to 2.07 Å and 1 C at 2.13 Å, and one C atom has moved 0.7 Å away from it. At a charge of −2, it has 6 O at 1.95 to 2.08 Å and 1 C at 2.14 Å, and one C atom has moved 0.7 Å away from it.", "From its element at 0 K, whatever else that would form, it costs 3.36 eV less.", "At a charge of +2 the defect can capture an electron from the conduction-band bottom, which frees 3.66 eV. The atoms then move, by 2.4 amu^½ Å in mass-weighted distance, and give 2.18 eV to phonons, so the emission peaks at 1.49 eV. Of that relaxation, 0.46 eV is the correction for the cell's size, mostly for the ions' polarisation beyond it. The motion and its forces are only those within the cell. By the forces that set off that motion, the phonons' mean energy is 71 meV, and so the Huang–Rhys factor is 31. That makes the band 0.93 eV wide at half its height in the cold, and 0.99 eV at 300 K. The two states' parabolas cross 0.25 eV up, which is the classical barrier to capture without light. Any error in HSE06's gap passes into these energies. Stiff modes rule the phonons' mean energy, so the Huang–Rhys factor is a lower bound. The electron is taken from its band's edge, though by this method it first traps itself in this crystal, by 1.54 eV, which would lower the zero-phonon line by as much. In our tests in GaN, this method's emission peaks were 0.15 to 0.9 eV too low.", "At a charge of −1 or −2 the defect has more electrons than its kind usually holds. The extra electrons may be trapped on the host's atoms beside it, and no run shows whether they would be lower if trapped far away.", "At a charge of −1, but for the move of the conduction-band bottom to HSE06's, electrons are bound hardly more deeply than in the perfect crystal, if at all, and may lie on the host. So that charge isn't counted. Whether a charge more negative than 0 is stable isn't known, since that turns on an energy that this method can't give.", "These numbers aren't settled, and are only for information. With the Fermi level at the valence-band top, the formation energy came out at 11.92 eV at a charge of −1 and 18.23 eV at −2. Counted from the valence-band top, the runs put the level (0/−1) at 6.10 eV and the level (−1/−2) at 6.31 eV.", "O₂ is taken as no richer than at 1000 K and 1 bar, and all else is at 0 K. With the Fermi level less than 1.19 eV above the valence-band top its energy is below zero, so it would form until it had pushed the Fermi level back."]}, "run_times": {"this_property": ["Our DFT code, r²SCAN single point (10 atoms, 98 k-points): 5 s on 4 vCPUs (AMD EPYC).", "Our DFT code, HSE06 single point with band energies (10 atoms, 4×4×4 k-mesh, bands at 3 k-points): 19 s on 16 vCPUs (AMD EPYC).", "Our DFT code, r²SCAN single point with band energies (10 atoms, 196 k-points, bands at 4 k-points): 6 s on 4 vCPUs (AMD EPYC).", "Our DFT code, r²SCAN DFPT Γ-point phonons, permittivity and Born charges with their ground state (10 atoms, 98 k-points, further k-points of its own for the field's response): 12 s on 16 vCPUs (AMD EPYC).", "pydefect, finite-size charge corrections, 15 runs: 2 to 4 s each on 4 vCPUs, summing to 40 s.", "Its runs, timed or not, include those on the perfect crystal, and any on an element, but not those behind its hull of competing phases."]}}